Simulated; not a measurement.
{"fragment": "AlH(N(CH3)2)2", "formula": "AlC4H13N2", "face": "RuAl(100)", "about": "Part of a network of reactions for the thermal atomic layer deposition of RuAl on itself. The slab was cut from the crystal at rev-vdW-DF2's lattice (a = 2.993 Å), and is 8.8 Å thick, with its lowest 57% of atoms held and Al outermost. In rev-vdW-DF2 it had the lowest surface energy of 8 endings of 5 low-index faces that aren't polar, each in its smallest cell, at chemical potentials midway between those of the film's equilibria with its two neighbouring solids. In rev-vdW-DF2's tests of this slab with Cl, CO and an adatom, a finer k-mesh than the energies' moved an energy of adsorption by up to 0.02 eV (0.9%), a wider cell (where the site was the same) by 0.02 eV (0.9%), and more held layers by 0.02 eV (1.2%), where the percentages are of those energies' mean size.", "method": "Plane-wave PAW DFT. rev-vdW-DF2 made the structures and vibrations, from starts that learned potentials proposed, and r²SCAN+rVV10, optB88-vdW and RPBE are single points on those structures. optB88-vdW is close kin to rev-vdW-DF2, so their agreement shows little, and RPBE has no dispersion, so it binds large fragments too weakly. A star marks what is adsorbed. Each fragment is alone in its cell on a clean face, where a film that grows is crowded and rough. Energies are electronic, with no zero-point energy unless they say so. The slab is Al48Ru36, with its lowest 48 atoms held, in a cell of 1.07 nm² by 25 Å, with a dipole correction. Its k-mesh is 2×2 shifted for structures and 3×3 for energies, which are extrapolated from a Gaussian smearing of 0.2 eV. Each energy had a search for lower electronic states. rev-vdW-DF2's also tested for a magnet, and the other methods have spin only where it found one. Free molecules and solids were relaxed in rev-vdW-DF2 too, in cells and meshes of their own, and each method has one cutoff for them and the slab. Atoms count as bonded within 1.22 times the sum of their covalent radii plus 0.1 Å, and hollows of different stacking aren't told apart. Wavenumbers are with the slab held still, so by the reduced mass the stretch of a bond to one of its atoms is too low, by up to about half where that atom is much the lighter.", "search": "The learned potential PET-MAD relaxed 112 starts, which were made by docking it at random sites. It then tried 96 changes to the lowest. Another learned potential relaxed 144 more starts. DFT relaxed 2 of the proposed structures.", "known_errors": ["Against 9 binding energies of H, O and small molecules on Ru, Rh and Ir, derived from measurements, the mean absolute error was 0.33 eV (29% of the mean size) in rev-vdW-DF2, 0.49 (43%) in r²SCAN+rVV10, 0.33 (29%) in optB88-vdW and 0.29 (25%) in RPBE. In rev-vdW-DF2, all of them were too strong. RPBE's error is mostly that of NH₃ and two alkanes, which it binds too weakly or not at all. In rev-vdW-DF2, 7 differences between them of over 0.2 eV (0.61 on average) were 25% off, and 100% had the right sign. So rev-vdW-DF2 missed our pass mark (0.2 eV and 25%, with differences under 50% off and 85% right in sign). Trends between faces are barely tested. No measured case had a halogen, a precursor or a large ligand, or was on Mo or a compound.", "In all 26 whole reactions that were checked against tabulated enthalpies (of metal halides, carbonyls and RuO₄), all four methods put the way from the gaseous precursor to the film too far uphill, by a mean 1.6 to 1.9 eV a molecule (47% to 57% of the mean size). Their spread doesn't show this error, and how it's shared among the steps is unknown.", "A random 75 early fragments were searched again, about three times as hard and from another seed. In rev-vdW-DF2 that found a state over 0.1 eV lower (3% of a mean formation energy) in 6 of them, by at most 0.8 eV. The larger ones among them had had about 50 to 65 starts on PET-MAD, where later ones have 112."], "first_starts_that_became_something_else_on_PET-MAD": {"Al(N(CH3)2)2* + H*": 12, "AlH(N(CH3)2)* + N(CH3)2*": 1}, "adsorption_energy_eV": {"reaction": "AlH(N(CH3)2)2(g) → AlH(N(CH3)2)2*", "rev-vdW-DF2": -3.33, "r²SCAN+rVV10": -3.6, "optB88-vdW": -3.35, "RPBE": -1.96, "range": "1.64 eV, 54% of their mean size (0.27 eV without RPBE)", "signs": "agree"}, "formation_energy_eV": {"reaction": "Al(solid) + 4 CH4(g) + 2 NH3(g) → AlH(N(CH3)2)2* + 4.5 H2(g)", "rev-vdW-DF2": 0.32, "r²SCAN+rVV10": 0.62, "optB88-vdW": 0.03, "RPBE": 2.6, "range": "2.57 eV, 288% of their mean size (0.59 eV without RPBE)", "signs": "too near zero to tell"}, "desorption": {"about": "Whole, by detailed balance with an ideal gas, assuming that every collision sticks with no barrier, on 15 sites a nm². It may react sooner. The adsorbate's atoms vibrate harmonically on a rigid slab, with imaginary modes and those under 50 cm⁻¹ raised to that, which understates the entropy of what is loosely bound.", "°C": [200, 300, 400], "rev-vdW-DF2_zero_point_change_on_adsorbing_eV": 0.07, "free_energy_of_adsorption_at_10_Pa_eV": {"rev-vdW-DF2": [-1.73, -1.4, -1.09], "r²SCAN+rVV10": [-2.0, -1.68, -1.36], "optB88-vdW": [-1.75, -1.43, -1.11], "RPBE": [-0.36, -0.03, 0.29]}, "log10_rate_constant_per_s": {"rev-vdW-DF2": [-14.5, -8.5, -4.3], "r²SCAN+rVV10": [-17.4, -10.9, -6.4], "optB88-vdW": [-14.7, -8.7, -4.5], "RPBE": [0.1, 3.5, 5.9], "range": [17.5, 14.4, 12.3], "range_without_RPBE": [2.9, 2.4, 2.1]}}, "in_rev-vdW-DF2": {"bonded": "Al to 4 Al and 1 Ru; N to 1 Al (×2); H to 1 Al", "bonds_to_the_slab_Å": {"Al1–Al(s)": [2.51, 2.67, 2.67, 2.99], "Al1–Ru(s)": [2.52], "N6–Al(s)": [2.11], "N15–Al(s)": [2.11], "H20–Al(s)": [1.8]}, "own_bonds_Å": {"Al1–N6": 1.94, "C2–N6": 1.47, "N6–C7": 1.48, "Al1–N15": 1.94, "C11–N15": 1.47, "N15–C16": 1.48, "Al1–H20": 1.73}, "bader_charge_e": -0.53, "bader_charges_e": {"Al1": 2.17, "C2": 0.3, "N6": -1.48, "C7": 0.3, "C11": 0.3, "N15": -1.48, "C16": 0.3}, "work_function_eV": {"clean": 3.36, "with_it": 2.73}, "d_band_centre_of_the_bonded_atoms_when_clean_eV": -1.24, "largest_move_of_a_slab_atom_Å": 0.33, "wavenumbers_cm-1": "87 93 114 129 147 155 200 204 220 236 245 248 258 266 326 350 378 411 414 506 566 760 901 903 1025 1026 1076 1076 1099 1102 1134 1134 1181 1208 1209 1341 1381 1381 1405 1409 1411 1416 1432 1433 1434 1436 1448 1451 2870 2871 2878 2882 2919 2923 2927 2929 2959 2962 3008 3009", "poses_and_their_eV_above_it_on_the_structures_mesh": [["Al to 4 Al and 1 Ru; N to 1 Al (×2); H to 1 Al", 0.0], ["Al to 4 Al and 1 Ru; N to 1 Al (×2)", 0.4]], "structure_Å": "Al1 0.00 0.00 1.57; C2 -2.00 1.62 2.94; H3 -2.46 2.63 2.98; H4 -2.70 0.97 2.39; H5 -1.89 1.25 3.97; N6 -0.70 1.67 2.25; C7 0.21 2.54 3.03; H8 -0.20 3.57 3.07; H9 0.32 2.18 4.06; H10 1.20 2.58 2.55; C11 -1.23 -2.27 2.94; H12 -2.12 -1.93 2.40; H13 -1.27 -3.37 2.98; H14 -1.27 -1.88 3.97; N15 0.00 -1.81 2.25; C16 1.17 -2.27 3.02; H17 2.09 -1.92 2.55; H18 1.14 -1.89 4.06; H19 1.19 -3.38 3.06; H20 1.68 0.33 1.86; Ru(s) -0.28 -0.05 -0.93; Al(s) 0.11 -2.28 0.19; Al(s) -0.77 2.15 0.19; Al(s) 1.98 0.40 0.09; Al(s) -2.47 -0.50 -0.03"}, "run_times": ["a search for a fragment's poses with the learned potential PET-MAD (104 atoms): 796 s on 16 vCPUs (AMD EPYC).", "relaxations with a learned potential, and not DFT (104 atoms): 52 s on one shared H100.", "rev-vdW-DF2 relaxation of a slab, 3 runs (84 to 104 atoms): 28 to 78 s each on 16 vCPUs (AMD EPYC).", "rev-vdW-DF2 single point on a slab, with a search for lower electronic states, 3 runs (84 to 104 atoms): 19 to 231 s each on 16 vCPUs (AMD EPYC).", "r²SCAN+rVV10 single point on a slab, with a search for lower electronic states, 2 runs (84 to 104 atoms): 89 to 147 s each on 16 vCPUs (AMD EPYC).", "optB88-vdW single point on a slab, with a search for lower electronic states, 2 runs (84 to 104 atoms): 42 to 64 s each on 16 vCPUs (AMD EPYC).", "RPBE single point on a slab, with a search for lower electronic states, 2 runs (84 to 104 atoms): 21 to 36 s each on 16 vCPUs (AMD EPYC).", "rev-vdW-DF2 force constants of an adsorbate by finite differences in the DFT code, 4 runs (104 atoms): 468 to 577 s each on 16 vCPUs (AMD EPYC)."]}